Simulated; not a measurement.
{"formula": "Mg4Sc3S8", "space_group": "C2/m", "property": "plasma frequency and Fermi velocity", "method": {"name": "r²SCAN", "program": "The DFT code and BoltzTraP2 26.3.1", "known_error": "In our tests on 28 metals, its plasma frequencies missed the measured ones by 13% in the median and were mostly too high, most of all in the magnets Fe and FeSn, at 1.7 and 2.6 times the measured."}, "notes": ["BoltzTraP2 interpolated the bands from 205 irreducible k-points. The sums over the Fermi surface are at 300 K, without spin–orbit coupling. The plasma frequency is Drude's, unscreened. All electrons are taken to have one mean free path λ, which isn't calculated. Correlations that make electrons heavier are left out."], "values": {"plasma_frequency_eV": 2.42, "rms_fermi_velocity_1e5_m_per_s": 4.69, "resistivity_times_mean_free_path_1e-16_ohm_m2": 40.7, "lowest_plasma_frequency_eV": 1.67, "highest_plasma_frequency_eV": 2.84, "resistivity_times_mean_free_path_along_best_axis_1e-16_ohm_m2": 30.4, "resistivity_times_mean_free_path_along_worst_axis_1e-16_ohm_m2": 69.2}, "structure": {"cell": {"a": 10.362, "b": 10.382, "c": 7.351, "beta": 134.73}, "sites": [["Mg", "2a", 0, 0, 0], ["Mg", "2d", 0, 0.5, 0.5], ["Mg", "4e", 0.25, 0.25, 0], ["Sc", "2b", 0, 0.5, 0], ["Sc", "4f", 0.25, 0.25, 0.5], ["S", "4g", 0, 0.249, 0], ["S", "4h", 0, 0.2528, 0.5], ["S", "4i", 0.2499, 0, 0.5], ["S", "4i", 0.2569, 0, 0.0128]], "relaxed_in": "r²SCAN", "starting_structure": "a calculated one from the Alexandria database"}, "ground_state": {"method": "r²SCAN", "program": "dft", "energy_above_hull_meV_per_atom": 61, "magnetic_order": "none"}, "notes_on_the_results": {"notes": ["The plasma frequency is 2.84 eV normal to the ab plane, 2.58 along b and 1.67 along a, with a root mean square of 2.42. On their own k-mesh, these sums have 0.19 states per eV and atom at the Fermi level.", "The resistivity times λ is 30.4 × 10⁻¹⁶ Ω m² normal to the ab plane, 38.0 along b and 69.2 along a, with a harmonic mean of 40.7."]}, "run_times": {"this_property": ["r²SCAN single point with band energies, 3 runs (15 atoms, 180 k-points): from 11 s (bands at 91 k-points) to 29 s (bands at 320 k-points) on 16 vCPUs, summing to 60 s.", "BoltzTraP2, band interpolation and Boltzmann transport, 2 runs (15 atoms, 3 bands): 3 s (91 irreducible k-points) and 3 s (205 irreducible k-points) on 4 vCPUs (AMD EPYC).", "Together these used 16 vCPU-minutes."]}}